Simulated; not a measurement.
{"formula": "Co3Cu2Ga8", "space_group": "Cmmm", "property": "optical response and colour of a metal", "method": {"name": "r²SCAN", "program": "dft", "known_error": "In our tests on 21 metals, its reflectance near 633 nm missed the measured one by 4 percentage points in the median, but by 19 to 28 in copper, TiN and AuAl₂, and in an earlier test by 38 in VN."}, "notes": ["The spectrum is that of independent particles, without local fields or spin–orbit coupling. The free electrons' damping isn't calculated, but taken as 0.1 eV. The transitions between bands are smeared by 0.1 eV, and their lifetimes, which would smooth peaks and dips, are left out.", "A reflectance is a flat surface's at normal incidence, and the colour is that of its mirror reflection in daylight. They and ε are means over polarisations. The film is free-standing and has that mean ε, and the sunlight is AM1.5G. The sphere is far smaller than the wavelength, and a value for a range is a mean over photon energy. The dip is the lowest clear local minimum from 390 to 750 nm, and its place is only rough.", "The lowest plasmon is taken as the first energy at which ε₁ rises through zero with an ε₂ under 2, or under 5 if that zero is sharp. The strongest peak of energy loss can lie far higher. Over 8 eV ε₁ often grazes zero, so the plasmon can be many eV wide, and another zero could have counted. Its energy hasn't been tested against measurement.", "The remaining notes are on the crystal's structure and ground state.", "r²SCAN puts the magnetic metals Cr, Fe and Co too low in energy beside many of their compounds, so one that has been made can seem unstable, most of all where that element is among its competing phases."], "structure": {"cell": {"a": 8.016, "b": 11.387, "c": 4.025}, "sites": [["Co", "2a", 0, 0, 0], ["Co", "4h", 0.2404, 0, 0.5], ["Cu", "4i", 0, 0.2459, 0], ["Ga", "4j", 0, 0.1268, 0.5], ["Ga", "4j", 0, 0.3832, 0.5], ["Ga", "8p", 0.2386, 0.3799, 0]], "relaxed_in": "r²SCAN", "starting_structure": "a calculated one from the Alexandria database"}, "values": {"unscreened_plasma_energy_of_free_electrons_eV": 4.76, "least_unscreened_plasma_energy_over_polarisations_eV": 4.41, "polarisation_of_plasmon_and_onset": "along c", "lowest_plasmon_eV": 15.06, "interband_onset_eV": null, "reflectance_percent": {"450 nm": 52, "550 nm": 48, "633 nm": 48, "650 nm": 48}, "permittivity_at_633_nm": {"ε1": 2.0, "ε2": 16}, "dip_in_reflectance": {"wavelength_nm": 630, "reflectance_percent": 48}, "interband_ε2": {"0.5 eV": 69, "0.75 eV": 42, "1 eV": 32, "1.25 eV": 29, "1.5 eV": 20, "2 eV": 16, "3 eV": 18, "5 eV": 9.2}, "colour_CIELAB": {"L*": 75, "a*": 1, "b*": -3, "C*": 3}, "sunlight_absorbed_by_an_opaque_piece_percent": 41, "daylight_through_a_10_nm_film_percent": 26, "width_of_hyperbolic_range_eV": 0.0, "absorption_of_a_small_sphere_in_water_um2_per_um3": {"400 to 700 nm": 13, "700 to 1350 nm": 6.0}, "mean_interband_ε2_from_800_to_2500_nm": 35}, "ground_state": {"method": "r²SCAN", "program": "dft", "energy_above_hull_meV_per_atom": 62, "magnetic_order": "none"}, "notes_on_the_results": {"notes": ["The free electrons' plasma energy is 4.76 eV (4.7 along a, 4.4 along b and 5.1 along c). The plasmon is given for light polarised along c, where the crystal conducts best. That polarisation's ε₁ first rises through zero at 1.88 eV, but with an ε₂ of 16 that is too damped to count as a plasmon. The lowest zero that is sharp, or has little loss, is the plasmon at 15.06 eV.", "Up to 8 eV, the mean ε₂ of the transitions between bands has a local peak of 20 at 2.7 eV. For light polarised along c, the ε₂ of the transitions between bands is already over 1 at 0.3 eV, the lowest energy that is looked at, so no onset is given. A clear window, in which it stays under 1 just above the plasmon, is looked for only where the plasmon lies under 5 eV.", "At 633 nm, depending on the polarisation, it reflects 47% along a, 47% along b and 50% along c, a contrast of 3 points.", "The absorption of a small sphere of it in water has no strong, clear peak between 0.5 and 5 eV, but rises to 59 μm² per μm³ by 5 eV. The sphere's plasmon needs ε₁ near −3.5 and a small ε₂.", "From 2.70 eV to 3.52 eV, ε₁ is negative for one polarisation and positive for another, and that is the widest of several such stretches. But to count as hyperbolic it has to be larger in size than ε₂ in both, and no such range is 0.05 eV wide. Within that stretch it comes nearest at 3.20 eV, where ε is 4.3 + 17i along a, −7.4 + 17i along b and 2.8 + 16i along c."]}, "run_times": {"this_property": ["r²SCAN single point with independent-particle optics (13 atoms, 336 k-points, 168-point k-mesh for the optics, 171 bands, k·p interpolation between the k-points): 3.0 min on 4 vCPUs (Intel Xeon)."]}}